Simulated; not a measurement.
{"formula": "MoO3", "space_group": "Pna2_1", "property": "point defect", "of": {"defect": "V on Mo's site"}, "method": {"name": "r²SCAN supercell at one k-point, searched from several starting structures in PBEsol, relaxed in VASP, given its energies by single points in our DFT code, corrected for its size, and set against HSE06's band edges", "program": "VASP 6.6.1 for the supercells' structures, with our DFT code for their energies, our DFT code for the band edges and the permittivity, our DFT code for the search for higher spins, and pydefect 0.10.1 for the correction", "known_error": "Twenty-nine levels of Ti to Cu, nearly all in tetrahedral semiconductors, were 0.2 eV from measured ones on average, but both in gaps of over 3.5 eV were 0.8 too high; formation energies were 0.5 eV off for Schottky and Frenkel pairs, nearly all in halides, and a like calculation of neutral oxygen vacancies was 0.8 eV off. All those tests but the oxygen vacancies' had VASP's energies for the supercells, and not our DFT code's. For those energies the cells weren't relaxed again in our DFT code, which would usually change the energies only slightly."}, "notes": ["Charges from +3 to −1 were calculated, in a supercell of 64 atoms whose images lie 10.6 Å apart. There, at one mean-value k-point, away from Γ, VASP relaxed 20 defect structures with PBEsol, and then, with r²SCAN, the best at each charge that the defect held. A relaxation stops, often at its first step in the second functional, once it is predicted to gain under 4 meV more in the first or 8 meV in the second, and that gain is counted. One that runs out of steps may have up to 50 meV left. The size correction (after Kumagai and Oba) uses a static permittivity of 10 to 125 by axis.", "Where V has a partly filled d or f shell, its levels are less sure, since r²SCAN misplaces such a shell.", "Its structure at a charge of +1 isn't described here, and may differ by bonds that are broken or made. Only the nearest neighbours are listed, so longer bonds may be left out. In such a compound of Mo, HSE06's gap may be too wide as well as too narrow, and the levels' depths err with it. The edges' error also passes into the formation energies of charged states, and of those with a shallow or localised carrier.", "The remaining notes are on the crystal's structure and ground state.", "The gap in r²SCAN is typically 20 to 30% too narrow, by our tests."], "caution": "Some of these results are doubtful; see the notes after them.", "values": {"host_band_gap_eV": 3.08, "stable_charges": null, "transition_levels": [{"charges": "+3/+2", "above_valence_band_eV": 1.35, "below_conduction_band_eV": 1.72}, {"charges": "+2/+1", "above_valence_band_eV": null, "below_conduction_band_eV": null}, {"charges": "+1/-1", "above_valence_band_eV": null, "below_conduction_band_eV": null}], "formation_energy_with_fermi_level_at_valence_band_top_eV": {"+3": -2.66, "+2": -1.3, "+1": null, "-1": 2.98}, "formation_energy_with_fermi_level_in_mid_gap_eV": null, "growth_for_these_energies": {"favours_the_defect": "most", "chemical_potentials_from_elements_at_0_K_eV": {"V": -5.88, "Mo": -4.98}, "in_equilibrium_with": ["O₂ gas at 1000 K and 1 bar", "solid V₂O₅ from the Materials Project"]}, "unpaired_electrons": {"+3": 2, "+2": 1, "+1": 0, "-1": 0}}, "structure": {"cell": {"a": 5.587, "b": 5.423, "c": 7.164}, "sites": [["Mo", "4a", 0.0834, 0.006, 0], ["O", "4a", 0.0083, 0.9309, 0.2479], ["O", "4a", 0.1987, 0.2867, 0.4594], ["O", "4a", 0.2512, 0.7711, 0.5362]], "relaxed_in": "r²SCAN", "starting_structure": "a calculated one from the Alexandria database"}, "ground_state": {"method": "r²SCAN", "program": "our DFT code", "energy_above_hull_meV_per_atom": 0, "magnetic_order": "none"}, "notes_on_the_results": {"notes": ["Aligned by the mean electrostatic potential, HSE06's valence-band top lies 0.65 eV below r²SCAN's, and its conduction-band bottom 0.24 eV above r²SCAN's, whose gap is 2.19 eV with the supercell's settings. Unless it is said below, a deep level stays put while those edges move, so its depth changes by that edge's shift.", "The formation energies and levels are from single points in our DFT code with r²SCAN, at the same k-point, on the structures that VASP relaxed: the perfect cell's and the defect's at charges of +3, +2, +1, 0 and −1, and also as the trapped hole distorts it. The elements' energies are our DFT code's too, as the chemical potentials are. The structures, the spins and the orbitals that decide which states count are VASP's. So are r²SCAN's own gap and band edges above.", "At a charge of −1, it has 4 O at 1.66 to 1.92 Å, where Mo had 4 O at 1.73 to 1.91 Å. At a charge of +2, with one unpaired electron and 86% of the atoms' spin on two O, it has 5 O at 1.73 to 1.98 Å, where Mo had 4 O at 1.73 to 1.91 Å (of which 1 O is now 2.13 Å away), and lies 0.8 Å off the site, and one O atom has moved 1.1 Å off its site. At a charge of +3, with two unpaired electrons and 93% of the atoms' spin on two O, it has 4 O at 1.68 to 1.78 Å, where Mo had 4 O at 1.73 to 1.91 Å (of which 2 O are now 2.62 to 3.00 Å away), and lies 1.1 Å off the site, and one O atom has moved 1.4 Å off its site.", "Where a closed shell's last filled and first empty orbitals lay close in energy and were at least partly localised, our DFT code relaxed it in r²SCAN both without spin and as a triplet. For the charge of +3, where they lay 0.08 eV apart, the triplet was then relaxed in VASP too, and there it lies 1.08 eV lower than the closed shell, and so takes its place. No state with opposed spins and no net moment was sought.", "This method gives each carrier all of its band edge's move from r²SCAN to HSE06, or none of it, though a carrier may really take a part. Carriers that several atoms near the defect share are given none, which may leave the calculated state too low at a charge of 0. So the energy at a charge of 0 turns on that, and isn't settled.", "The closed shell at a charge of +1 came out unstable beside a stable open one, from whose structure it wasn't started. So a lower form or spin of it may have been missed, and its energy and levels aren't settled. That charge may be the lowest in mid-gap, so the energy there isn't settled.", "These numbers aren't settled, and are only for information. The charges that came out stable are +3, +2 and −1. With the Fermi level at the valence-band top, the formation energy came out at 0.61 eV at a charge of +1 and 2.12 eV at 0. Counted from the valence-band top, the runs put the level (+2/−1) at 1.43 eV. In mid-gap the formation energy came out at 1.44 eV.", "O₂ is taken as no richer than at 1000 K and 1 bar, and all else is at 0 K. With the Fermi level less than 0.89 eV above the valence-band top, or less than 0.10 eV below the conduction-band bottom, its energy is below zero, so it would form until it had pushed the Fermi level back."]}, "run_times": {"this_property": ["Our DFT code, r²SCAN single point, 8 runs: from 8 s (16 atoms, 48 k-points) to 66 s (64 atoms, 1 k-point, spin-polarised, charged cell) on 4 vCPUs, summing to 5.3 min.", "Our DFT code, HSE06 single point with band energies (16 atoms, 54 k-points, bands at 3 k-points): 83 s on 16 vCPUs (AMD EPYC).", "Our DFT code, r²SCAN single point with band energies, 2 runs (16 atoms, 96 k-points): 16 s (bands at 4 k-points) and 54 s (bands at 14 k-points) on 4 vCPUs.", "Our DFT code, r²SCAN DFPT Γ-point phonons, permittivity and Born charges with their ground state (16 atoms, 72 k-points, further k-points of its own for the field's response): 51 s on 16 vCPUs (AMD EPYC).", "Our DFT code, r²SCAN DFPT Γ-point phonons with their ground state (16 atoms, 280 k-points): 91 s on 16 vCPUs (AMD EPYC).", "pydefect, finite-size charge corrections, 31 runs: 2 to 4 s each on 4 vCPUs, summing to 95 s.", "Our DFT code, r²SCAN relaxation of a supercell's atoms, to compare its spins, 2 runs (64 atoms, 1 k-point): 3.1 min (6 steps) and 8.7 min (spin-polarised, 12 steps) on 4 vCPUs (Intel Xeon).", "Its runs, timed or not, include those on the perfect crystal, and any on an element, but not those behind its hull of competing phases."]}}